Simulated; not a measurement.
{"formula": "Hf2Rh2Sn", "space_group": "P4/mbm", "property": "Mössbauer parameters", "of": {"nucleus": "119Sn"}, "method": {"name": "r²SCAN", "program": "dft", "known_error": "In our tests its isomer shifts missed 27 measured ones by 0.12 mm/s on average, and its splittings were typically a quarter off, and too large for tin(II)."}, "notes": ["The parameters are for atoms at rest. Velocities are for the γ ray of 23.87 keV. The splitting has the sign of eQVzz, for the excited level's tabulated quadrupole moment Q of −132 mb (Stone, IAEA, INDC(NDS)-0833, 2021).", "The isomer shift is against CaSnO₃ or SnO₂, from the density at the nucleus by a straight line that is fitted to the measured shifts of 27 sites. How well it ranks similar crystals hasn't been tested.", "Spin–orbit coupling is left out, which can move the gradients at and beside Hf and Sn. In our tests it moved some heavy elements' by next to nothing, and Bi's in Bi₂Se₃ by over half."], "structure": {"cell": {"a": 7.567, "c": 3.202}, "sites": [["Hf", "4g", 0.1635, 0.6635, 0], ["Rh", "4h", 0.3685, 0.8685, 0.5], ["Sn", "2b", 0, 0, 0.5]], "relaxed_in": "r²SCAN", "starting_structure": "a calculated one from the Open Quantum Materials Database"}, "values": {"sites": {"Sn": {"isomer_shift_mm_per_s": 1.63, "quadrupole_splitting_mm_per_s": -0.73, "Vzz_1e21_V_per_m2": 8.75, "asymmetry": 0, "Vzz_axis": "along c (towards a neighbouring Sn)"}}}, "ground_state": {"method": "r²SCAN", "program": "dft", "energy_above_hull_meV_per_atom": 32, "magnetic_order": "none"}, "notes_on_the_results": {"notes": ["By Löwdin's projections, Sn's valence shell holds 1.35 s and 2.92 p electrons, of which the p orbital along the axis of Vzz holds 0.87 electrons, and the two across it 1.02 each on average. These counts move charge from anions to cations, so they compare only between sites with like neighbours, and to about 0.03 electron. In our tests an imbalance of under 0.2 electron followed the gradient poorly. In a few test crystals an s electron was worth about +3.6 mm/s of shift, and a p electron −0.4."]}, "run_times": {"this_property": ["r²SCAN single point with electric field gradients (10 atoms, 2,160 k-points): 23 s on 16 vCPUs (AMD EPYC).", "r²SCAN single point with electric field gradients (10 atoms, 1,000 k-points): 48 s on 4 vCPUs (AMD EPYC).", "r²SCAN single point (10 atoms, 500 k-points): 41 s on 4 vCPUs (AMD EPYC).", "Together these used 12 vCPU-minutes."]}}